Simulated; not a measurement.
{"formula": "Zr3Pt3Zn2Al", "space_group": "Amm2", "property": "electric field gradients and quadrupole couplings", "method": {"name": "r²SCAN", "program": "dft", "known_error": "These runs use's own PAW data, which differ from the ground state's."}, "notes": ["The gradients are for atoms at rest. Vzz is the tensor's principal value of largest size. A coupling is the size of eQVzz/h, for the isotope's tabulated quadrupole moment Q (Stone, IAEA, INDC(NDS)-0833, 2021). A site's number counts its element's sites in the structure's order.", "Spin–orbit coupling is left out, which can move the gradients at and beside Pt. In our tests it moved some heavy elements' by next to nothing, and Bi's in Bi₂Se₃ by over half.", "At Zr1, Zr2, Zn and Al, a coarser mesh of k-points may change the gradient by up to a quarter, or by 0.04 × 10²¹ V/m² where it is small."], "caution": "Some of these results are doubtful; see the notes after them.", "values": {"sites": {"Zr1": {"Vzz_1e21_V_per_m2": 3.13, "asymmetry": 0.83, "isotope": "91Zr", "quadrupole_coupling_size_MHz": 13.3, "highest_NQR_line_MHz": 3.62}, "Zr2": {"Vzz_1e21_V_per_m2": 2.82, "asymmetry": 0.71, "isotope": "91Zr", "quadrupole_coupling_size_MHz": 12.0, "highest_NQR_line_MHz": 3.33}, "Pt1": {"Vzz_1e21_V_per_m2": 18.8, "asymmetry": 0.21, "Vzz_axis": "along a"}, "Pt2": {"Vzz_1e21_V_per_m2": 37.6, "asymmetry": 0.08, "Vzz_axis": "along a"}, "Zn": {"Vzz_1e21_V_per_m2": 1.7, "asymmetry": 0.21, "isotope": "67Zn", "quadrupole_coupling_size_MHz": 5.01, "highest_NQR_line_MHz": 1.49}, "Al": {"Vzz_1e21_V_per_m2": 0.24, "asymmetry": 0.31, "isotope": "27Al", "quadrupole_coupling_size_MHz": 0.868, "highest_NQR_line_MHz": 0.256}}}, "structure": {"cell": {"a": 3.559, "b": 12.473, "c": 7.094}, "sites": [["Zr", "2a", 0, 0, 0], ["Zr", "4d", 0, 0.2033, 0.4111], ["Pt", "2a", 0, 0, 0.6004], ["Pt", "4e", 0.5, 0.163, 0.1138], ["Zn", "4e", 0.5, 0.1336, 0.739], ["Al", "2b", 0.5, 0, 0.3521]], "relaxed_in": "r²SCAN", "starting_structure": "a calculated one from the Open Quantum Materials Database"}, "ground_state": {"method": "r²SCAN", "program": "dft", "energy_above_hull_meV_per_atom": 3, "magnetic_order": "none"}, "notes_on_the_results": {"notes": ["By Löwdin's projections in the DFT code, Pt1's d orbitals hold 9.08 electrons, and dxy + dx²−y² − (dxz + dyz)/2 − dz² is −0.08, with z along the axis of Vzz; Pt2's d orbitals hold 8.94 electrons, and dxy + dx²−y² − (dxz + dyz)/2 − dz² is +0.01, with z along the axis of Vzz. These counts move charge from anions to cations, so they compare only between sites with like neighbours, and to about 0.03 electron. A positive imbalance makes Vzz more positive, but uneven p orbitals, which aren't counted, often outweigh it.", "The gradient at Pt1 and Pt2 is what is left of large parts that cancel.", "We haven't compared a gradient at Pt1 and Pt2 with measurement, so the known error doesn't cover it.", "Where the asymmetry is near 1, Vzz's sign and axis say little."]}, "run_times": {"this_property": ["r²SCAN single point with electric field gradients (9 atoms, 2,496 k-points): 2.2 min on 4 vCPUs (Intel Xeon).", "r²SCAN single point with electric field gradients on a coarser k-mesh as a check (9 atoms, 1,248 k-points): 2.4 min on 4 vCPUs (Intel Xeon).", "r²SCAN single point (9 atoms, 576 k-points): 51 s on 4 vCPUs (AMD EPYC).", "Together these used 22 vCPU-minutes."]}}